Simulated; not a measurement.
{"series": "A molecule breaks one of a surface atom's bonds (the proton's relay: none; the surface: α-quartz SiO₂(10-10) with 7.6 vicinal silanols per nm²; the site: 1; the bond: to *O (a back bond); the atom's end groups: F₂; the atom's bonds to the solid: 2; the earlier steps: 1 × HF)", "what_changes": "the etchant", "about": "These values are gathered from the members' own records, and the series may have further members that aren't given here. A pair of members is compared in the methods that have both. The methods disagree on it if two put it in opposite orders, each by more than any stated margin, and it's otherwise too close to tell if one is within that margin. Signs are counted likewise. A percentage is null where the mean size is within the margin. Agreement between methods doesn't show that they're right.", "quantities": [{"quantity": "the barrier from the lowest earlier minimum on the surface to the saddle, in eV", "methods_and_checks": ["Plane-wave PAW DFT on slabs in VASP 6.6.1, with no zero-point terms. A learned potential proposed the structures, r²SCAN+rVV10 converged them, and any other method is a single point on those. Where 17 saddles from the same search were set against experiments, mostly for small molecules on silicon and metals, r²SCAN+rVV10's energy from the gas was off by 0.38 eV on average (70% of their mean size), and too low in 16. Against seven measured activation energies of eliminations from silanes, halodisilanes and germanes in the gas, r²SCAN+rVV10 with zero-point terms was off by 0.18 eV on average (8%), and missed our mark on the changes between like reactions (0.28 eV off, or about 100% of their mean size). On those molecules ωB97M-V (7%) and CCSD(T) (5%) met our marks. The highest step of one atom's removal didn't predict the measured activation energies of eight whole etches of Si and SiO₂, and missed our mark. Three of those, all by halogens or their atoms, had a stage for which no path to a stable product was found, and the other five were off by 0.8 eV on average (about 80%). These checks, and any counts of repeated searches, are from calculations in our DFT code, another code. The quickest 26 of 28 steps that were searched afresh in both codes had the same sort of outcome, though in one a search found only a part of the path. Their r²SCAN+rVV10 barriers and other energies differed by a mean 0.018 eV (under 2%), and by at most 0.05 eV but for two reaction energies (0.13 and 0.28 eV), whose searches probably found different products. The other 2 weren't compared. RPBE has no dispersion term, so can put a state that dispersion binds, as it does a large adsorbed molecule, far too high. The methods' agreement is therefore also counted without it. A value “on a cluster” is a hybrid's on the slab, corrected to the named method on a cluster that is cut from it, and so isn't independent of that hybrid's."], "members": [{"member": "Cl₂", "note": "Its own record lists a doubt.", "r²SCAN+rVV10": 3.08, "CCSD(T) on a cluster": 3.73, "HSE06-D3(BJ)": 3.39, "rev-vdW-DF2": 2.86, "RPBE": 2.95, "ωB97M-V on a cluster": 3.74}, {"member": "HCl", "note": "It counts from an adsorbed form off the path, in which the gas lies 6.1 Å from the nearest of the surface's reacting atoms, and 0.23 eV of it in r²SCAN+rVV10 is only the rise from there to the path's start.", "r²SCAN+rVV10": 1.6, "CCSD(T) on a cluster": 1.88, "HSE06-D3(BJ)": 1.68, "rev-vdW-DF2": 1.57, "RPBE": 1.82, "ωB97M-V on a cluster": 1.74}, {"member": "HF", "r²SCAN+rVV10": 1.52, "CCSD(T) on a cluster": 1.79, "HSE06-D3(BJ)": 1.65, "rev-vdW-DF2": 1.5, "RPBE": 1.71, "ωB97M-V on a cluster": 1.67}, {"member": "H₂O", "note": "Its own record lists a doubt.", "r²SCAN+rVV10": 1.31, "CCSD(T) on a cluster": 1.5, "HSE06-D3(BJ)": 1.34, "rev-vdW-DF2": 1.23, "RPBE": 1.37, "ωB97M-V on a cluster": 1.38}], "agreement": {"margin": 0.03, "all methods but CCSD(T) on a cluster and RPBE and ωB97M-V on a cluster": {"on_each_member's_sign": {"agree": 4, "disagree": 0}, "on_each_pair's_order": {"agree": 5, "disagree": 0, "too_close_to_tell": 1}}, "all methods": {"on_each_member's_sign": {"agree": 4, "disagree": 0}, "on_each_pair's_order": {"agree": 5, "disagree": 0, "too_close_to_tell": 1}}, "HSE06-D3(BJ) against r²SCAN+rVV10": {"on_each_member's_sign": {"agree": 4, "disagree": 0}, "on_each_pair's_order": {"agree": 5, "disagree": 0, "too_close_to_tell": 1}, "mean_difference": 0.137, "mean_absolute_difference_as_percent_of_the_mean_size": 7.3, "mean_absolute_difference_in_changes_between_members_as_percent_of_their_mean_size": 16.5}, "rev-vdW-DF2 against r²SCAN+rVV10": {"on_each_member's_sign": {"agree": 4, "disagree": 0}, "on_each_pair's_order": {"agree": 6, "disagree": 0}, "mean_difference": -0.0875, "mean_absolute_difference_as_percent_of_the_mean_size": 4.7, "mean_absolute_difference_in_changes_between_members_as_percent_of_their_mean_size": 12.1}, "CCSD(T) on a cluster against r²SCAN+rVV10": {"on_each_member's_sign": {"agree": 4, "disagree": 0}, "on_each_pair's_order": {"agree": 6, "disagree": 0}, "mean_difference": 0.347, "mean_absolute_difference_as_percent_of_the_mean_size": 18.5, "mean_absolute_difference_in_changes_between_members_as_percent_of_their_mean_size": 25.8}, "RPBE against r²SCAN+rVV10": {"on_each_member's_sign": {"agree": 4, "disagree": 0}, "on_each_pair's_order": {"agree": 6, "disagree": 0}, "mean_difference": 0.085, "mean_absolute_difference_as_percent_of_the_mean_size": 8.0, "mean_absolute_difference_in_changes_between_members_as_percent_of_their_mean_size": 21.9}, "ωB97M-V on a cluster against r²SCAN+rVV10": {"on_each_member's_sign": {"agree": 4, "disagree": 0}, "on_each_pair's_order": {"agree": 6, "disagree": 0}, "mean_difference": 0.255, "mean_absolute_difference_as_percent_of_the_mean_size": 13.6, "mean_absolute_difference_in_changes_between_members_as_percent_of_their_mean_size": 33.0}}}, {"quantity": "the largest rise on the whole way from the reactants to the products, any desorption included, in eV", "methods_and_checks": ["Plane-wave PAW DFT on slabs in VASP 6.6.1, with no zero-point terms. A learned potential proposed the structures, r²SCAN+rVV10 converged them, and any other method is a single point on those. Where 17 saddles from the same search were set against experiments, mostly for small molecules on silicon and metals, r²SCAN+rVV10's energy from the gas was off by 0.38 eV on average (70% of their mean size), and too low in 16. Against seven measured activation energies of eliminations from silanes, halodisilanes and germanes in the gas, r²SCAN+rVV10 with zero-point terms was off by 0.18 eV on average (8%), and missed our mark on the changes between like reactions (0.28 eV off, or about 100% of their mean size). On those molecules ωB97M-V (7%) and CCSD(T) (5%) met our marks. The highest step of one atom's removal didn't predict the measured activation energies of eight whole etches of Si and SiO₂, and missed our mark. Three of those, all by halogens or their atoms, had a stage for which no path to a stable product was found, and the other five were off by 0.8 eV on average (about 80%). These checks, and any counts of repeated searches, are from calculations in our DFT code, another code. The quickest 26 of 28 steps that were searched afresh in both codes had the same sort of outcome, though in one a search found only a part of the path. Their r²SCAN+rVV10 barriers and other energies differed by a mean 0.018 eV (under 2%), and by at most 0.05 eV but for two reaction energies (0.13 and 0.28 eV), whose searches probably found different products. The other 2 weren't compared. RPBE has no dispersion term, so can put a state that dispersion binds, as it does a large adsorbed molecule, far too high. The methods' agreement is therefore also counted without it. A value “on a cluster” is a hybrid's on the slab, corrected to the named method on a cluster that is cut from it, and so isn't independent of that hybrid's."], "members": [{"member": "Cl₂", "note": "Its own record lists a doubt.", "r²SCAN+rVV10": 3.08, "CCSD(T) on a cluster": 3.73, "HSE06-D3(BJ)": 3.39, "rev-vdW-DF2": 2.86, "RPBE": 3.09, "ωB97M-V on a cluster": 3.74}, {"member": "HCl", "note": "It counts from an adsorbed form off the path, in which the gas lies 6.1 Å from the nearest of the surface's reacting atoms, and 0.23 eV of it in r²SCAN+rVV10 is only the rise from there to the path's start.", "r²SCAN+rVV10": 1.6, "CCSD(T) on a cluster": 1.88, "HSE06-D3(BJ)": 1.68, "rev-vdW-DF2": 1.57, "RPBE": 1.82, "ωB97M-V on a cluster": 1.74}, {"member": "HF", "r²SCAN+rVV10": 1.52, "CCSD(T) on a cluster": 1.79, "HSE06-D3(BJ)": 1.65, "rev-vdW-DF2": 1.5, "RPBE": 1.71, "ωB97M-V on a cluster": 1.67}, {"member": "H₂O", "note": "Its own record lists a doubt.", "r²SCAN+rVV10": 1.31, "CCSD(T) on a cluster": 1.5, "HSE06-D3(BJ)": 1.34, "rev-vdW-DF2": 1.23, "RPBE": 1.37, "ωB97M-V on a cluster": 1.38}], "agreement": {"margin": 0.03, "all methods but CCSD(T) on a cluster and RPBE and ωB97M-V on a cluster": {"on_each_member's_sign": {"agree": 4, "disagree": 0}, "on_each_pair's_order": {"agree": 5, "disagree": 0, "too_close_to_tell": 1}}, "all methods": {"on_each_member's_sign": {"agree": 4, "disagree": 0}, "on_each_pair's_order": {"agree": 5, "disagree": 0, "too_close_to_tell": 1}}, "HSE06-D3(BJ) against r²SCAN+rVV10": {"on_each_member's_sign": {"agree": 4, "disagree": 0}, "on_each_pair's_order": {"agree": 5, "disagree": 0, "too_close_to_tell": 1}, "mean_difference": 0.137, "mean_absolute_difference_as_percent_of_the_mean_size": 7.3, "mean_absolute_difference_in_changes_between_members_as_percent_of_their_mean_size": 16.5}, "rev-vdW-DF2 against r²SCAN+rVV10": {"on_each_member's_sign": {"agree": 4, "disagree": 0}, "on_each_pair's_order": {"agree": 6, "disagree": 0}, "mean_difference": -0.0875, "mean_absolute_difference_as_percent_of_the_mean_size": 4.7, "mean_absolute_difference_in_changes_between_members_as_percent_of_their_mean_size": 12.1}, "CCSD(T) on a cluster against r²SCAN+rVV10": {"on_each_member's_sign": {"agree": 4, "disagree": 0}, "on_each_pair's_order": {"agree": 6, "disagree": 0}, "mean_difference": 0.347, "mean_absolute_difference_as_percent_of_the_mean_size": 18.5, "mean_absolute_difference_in_changes_between_members_as_percent_of_their_mean_size": 25.8}, "RPBE against r²SCAN+rVV10": {"on_each_member's_sign": {"agree": 4, "disagree": 0}, "on_each_pair's_order": {"agree": 6, "disagree": 0}, "mean_difference": 0.12, "mean_absolute_difference_as_percent_of_the_mean_size": 6.4, "mean_absolute_difference_in_changes_between_members_as_percent_of_their_mean_size": 14.1}, "ωB97M-V on a cluster against r²SCAN+rVV10": {"on_each_member's_sign": {"agree": 4, "disagree": 0}, "on_each_pair's_order": {"agree": 6, "disagree": 0}, "mean_difference": 0.255, "mean_absolute_difference_as_percent_of_the_mean_size": 13.6, "mean_absolute_difference_in_changes_between_members_as_percent_of_their_mean_size": 33.0}}}, {"quantity": "the saddle's energy from the gas, in eV", "methods_and_checks": ["Plane-wave PAW DFT on slabs in VASP 6.6.1, with no zero-point terms. A learned potential proposed the structures, r²SCAN+rVV10 converged them, and any other method is a single point on those. Where 17 saddles from the same search were set against experiments, mostly for small molecules on silicon and metals, r²SCAN+rVV10's energy from the gas was off by 0.38 eV on average (70% of their mean size), and too low in 16. Against seven measured activation energies of eliminations from silanes, halodisilanes and germanes in the gas, r²SCAN+rVV10 with zero-point terms was off by 0.18 eV on average (8%), and missed our mark on the changes between like reactions (0.28 eV off, or about 100% of their mean size). On those molecules ωB97M-V (7%) and CCSD(T) (5%) met our marks. The highest step of one atom's removal didn't predict the measured activation energies of eight whole etches of Si and SiO₂, and missed our mark. Three of those, all by halogens or their atoms, had a stage for which no path to a stable product was found, and the other five were off by 0.8 eV on average (about 80%). These checks, and any counts of repeated searches, are from calculations in our DFT code, another code. The quickest 26 of 28 steps that were searched afresh in both codes had the same sort of outcome, though in one a search found only a part of the path. Their r²SCAN+rVV10 barriers and other energies differed by a mean 0.018 eV (under 2%), and by at most 0.05 eV but for two reaction energies (0.13 and 0.28 eV), whose searches probably found different products. The other 2 weren't compared. RPBE has no dispersion term, so can put a state that dispersion binds, as it does a large adsorbed molecule, far too high. The methods' agreement is therefore also counted without it. A value “on a cluster” is a hybrid's on the slab, corrected to the named method on a cluster that is cut from it, and so isn't independent of that hybrid's."], "members": [{"member": "Cl₂", "note": "Its own record lists a doubt.", "r²SCAN+rVV10": 2.7, "CCSD(T) on a cluster": 3.4, "HSE06-D3(BJ)": 3.06, "rev-vdW-DF2": 2.52, "RPBE": 3.09, "ωB97M-V on a cluster": 3.42}, {"member": "HCl", "r²SCAN+rVV10": 1.07, "CCSD(T) on a cluster": 1.36, "HSE06-D3(BJ)": 1.16, "rev-vdW-DF2": 1.05, "RPBE": 1.59, "ωB97M-V on a cluster": 1.22}, {"member": "HF", "r²SCAN+rVV10": 0.76, "CCSD(T) on a cluster": 1.09, "HSE06-D3(BJ)": 0.95, "rev-vdW-DF2": 0.78, "RPBE": 1.25, "ωB97M-V on a cluster": 0.96}, {"member": "H₂O", "note": "Its own record lists a doubt.", "r²SCAN+rVV10": 0.55, "CCSD(T) on a cluster": 0.83, "HSE06-D3(BJ)": 0.67, "rev-vdW-DF2": 0.53, "RPBE": 1.04, "ωB97M-V on a cluster": 0.71}], "agreement": {"margin": 0.03, "all methods but CCSD(T) on a cluster and RPBE and ωB97M-V on a cluster": {"on_each_member's_sign": {"agree": 4, "disagree": 0}, "on_each_pair's_order": {"agree": 6, "disagree": 0}}, "all methods": {"on_each_member's_sign": {"agree": 4, "disagree": 0}, "on_each_pair's_order": {"agree": 6, "disagree": 0}}, "HSE06-D3(BJ) against r²SCAN+rVV10": {"on_each_member's_sign": {"agree": 4, "disagree": 0}, "on_each_pair's_order": {"agree": 6, "disagree": 0}, "mean_difference": 0.19, "mean_absolute_difference_as_percent_of_the_mean_size": 15.0, "mean_absolute_difference_in_changes_between_members_as_percent_of_their_mean_size": 13.0}, "rev-vdW-DF2 against r²SCAN+rVV10": {"on_each_member's_sign": {"agree": 4, "disagree": 0}, "on_each_pair's_order": {"agree": 6, "disagree": 0}, "mean_difference": -0.05, "mean_absolute_difference_as_percent_of_the_mean_size": 4.7, "mean_absolute_difference_in_changes_between_members_as_percent_of_their_mean_size": 8.9}, "CCSD(T) on a cluster against r²SCAN+rVV10": {"on_each_member's_sign": {"agree": 4, "disagree": 0}, "on_each_pair's_order": {"agree": 6, "disagree": 0}, "mean_difference": 0.4, "mean_absolute_difference_as_percent_of_the_mean_size": 31.5, "mean_absolute_difference_in_changes_between_members_as_percent_of_their_mean_size": 19.2}, "RPBE against r²SCAN+rVV10": {"on_each_member's_sign": {"agree": 4, "disagree": 0}, "on_each_pair's_order": {"agree": 6, "disagree": 0}, "mean_difference": 0.472, "mean_absolute_difference_as_percent_of_the_mean_size": 37.2, "mean_absolute_difference_in_changes_between_members_as_percent_of_their_mean_size": 5.8}, "ωB97M-V on a cluster against r²SCAN+rVV10": {"on_each_member's_sign": {"agree": 4, "disagree": 0}, "on_each_pair's_order": {"agree": 6, "disagree": 0}, "mean_difference": 0.307, "mean_absolute_difference_as_percent_of_the_mean_size": 24.2, "mean_absolute_difference_in_changes_between_members_as_percent_of_their_mean_size": 25.9}}}, {"quantity": "the adsorption energy, in eV", "methods_and_checks": ["Plane-wave PAW DFT on slabs in VASP 6.6.1, with no zero-point terms. A learned potential proposed the structures, r²SCAN+rVV10 converged them, and any other method is a single point on those. Where 17 saddles from the same search were set against experiments, mostly for small molecules on silicon and metals, r²SCAN+rVV10's energy from the gas was off by 0.38 eV on average (70% of their mean size), and too low in 16. Against seven measured activation energies of eliminations from silanes, halodisilanes and germanes in the gas, r²SCAN+rVV10 with zero-point terms was off by 0.18 eV on average (8%), and missed our mark on the changes between like reactions (0.28 eV off, or about 100% of their mean size). On those molecules ωB97M-V (7%) and CCSD(T) (5%) met our marks. The highest step of one atom's removal didn't predict the measured activation energies of eight whole etches of Si and SiO₂, and missed our mark. Three of those, all by halogens or their atoms, had a stage for which no path to a stable product was found, and the other five were off by 0.8 eV on average (about 80%). These checks, and any counts of repeated searches, are from calculations in our DFT code, another code. The quickest 26 of 28 steps that were searched afresh in both codes had the same sort of outcome, though in one a search found only a part of the path. Their r²SCAN+rVV10 barriers and other energies differed by a mean 0.018 eV (under 2%), and by at most 0.05 eV but for two reaction energies (0.13 and 0.28 eV), whose searches probably found different products. The other 2 weren't compared. RPBE has no dispersion term, so can put a state that dispersion binds, as it does a large adsorbed molecule, far too high. The methods' agreement is therefore also counted without it. A value “on a cluster” is a hybrid's on the slab, corrected to the named method on a cluster that is cut from it, and so isn't independent of that hybrid's."], "members": [{"member": "Cl₂", "note": "Its own record lists a doubt.", "r²SCAN+rVV10": -0.38, "CCSD(T) on a cluster": -0.33, "HSE06-D3(BJ)": -0.33, "rev-vdW-DF2": -0.34, "RPBE": 0.14, "ωB97M-V on a cluster": -0.32}, {"member": "HCl", "r²SCAN+rVV10": -0.52, "CCSD(T) on a cluster": -0.51, "HSE06-D3(BJ)": -0.52, "rev-vdW-DF2": -0.52, "RPBE": -0.22, "ωB97M-V on a cluster": -0.52}, {"member": "HF", "r²SCAN+rVV10": -0.75, "CCSD(T) on a cluster": -0.7, "HSE06-D3(BJ)": -0.7, "rev-vdW-DF2": -0.72, "RPBE": -0.46, "ωB97M-V on a cluster": -0.71}, {"member": "H₂O", "note": "Its own record lists a doubt.", "r²SCAN+rVV10": -0.77, "CCSD(T) on a cluster": -0.67, "HSE06-D3(BJ)": -0.67, "rev-vdW-DF2": -0.7, "RPBE": -0.33, "ωB97M-V on a cluster": -0.67}], "agreement": {"margin": 0.03, "all methods but CCSD(T) on a cluster and RPBE and ωB97M-V on a cluster": {"on_each_member's_sign": {"agree": 4, "disagree": 0}, "on_each_pair's_order": {"agree": 5, "disagree": 0, "too_close_to_tell": 1}}, "all methods": {"on_each_member's_sign": {"agree": 3, "disagree": 1}, "on_each_pair's_order": {"agree": 5, "disagree": 0, "too_close_to_tell": 1}}, "HSE06-D3(BJ) against r²SCAN+rVV10": {"on_each_member's_sign": {"agree": 4, "disagree": 0}, "on_each_pair's_order": {"agree": 5, "disagree": 0, "too_close_to_tell": 1}, "mean_difference": 0.05, "mean_absolute_difference_as_percent_of_the_mean_size": 8.3, "mean_absolute_difference_in_changes_between_members_as_percent_of_their_mean_size": 21.4}, "rev-vdW-DF2 against r²SCAN+rVV10": {"on_each_member's_sign": {"agree": 4, "disagree": 0}, "on_each_pair's_order": {"agree": 5, "disagree": 0, "too_close_to_tell": 1}, "mean_difference": 0.035, "mean_absolute_difference_as_percent_of_the_mean_size": 5.8, "mean_absolute_difference_in_changes_between_members_as_percent_of_their_mean_size": 15.7}, "CCSD(T) on a cluster against r²SCAN+rVV10": {"on_each_member's_sign": {"agree": 4, "disagree": 0}, "on_each_pair's_order": {"agree": 5, "disagree": 0, "too_close_to_tell": 1}, "mean_difference": 0.0525, "mean_absolute_difference_as_percent_of_the_mean_size": 8.7, "mean_absolute_difference_in_changes_between_members_as_percent_of_their_mean_size": 19.3}, "RPBE against r²SCAN+rVV10": {"on_each_member's_sign": {"agree": 3, "disagree": 1}, "on_each_pair's_order": {"agree": 5, "disagree": 0, "too_close_to_tell": 1}, "mean_difference": 0.388, "mean_absolute_difference_as_percent_of_the_mean_size": 64.0, "mean_absolute_difference_in_changes_between_members_as_percent_of_their_mean_size": 59.3}, "ωB97M-V on a cluster against r²SCAN+rVV10": {"on_each_member's_sign": {"agree": 4, "disagree": 0}, "on_each_pair's_order": {"agree": 5, "disagree": 0, "too_close_to_tell": 1}, "mean_difference": 0.05, "mean_absolute_difference_as_percent_of_the_mean_size": 8.3, "mean_absolute_difference_in_changes_between_members_as_percent_of_their_mean_size": 22.9}}}, {"quantity": "the reaction energy, in eV", "methods_and_checks": ["Plane-wave PAW DFT on slabs in VASP 6.6.1, with no zero-point terms. A learned potential proposed the structures, r²SCAN+rVV10 converged them, and any other method is a single point on those. Where 17 saddles from the same search were set against experiments, mostly for small molecules on silicon and metals, r²SCAN+rVV10's energy from the gas was off by 0.38 eV on average (70% of their mean size), and too low in 16. Against seven measured activation energies of eliminations from silanes, halodisilanes and germanes in the gas, r²SCAN+rVV10 with zero-point terms was off by 0.18 eV on average (8%), and missed our mark on the changes between like reactions (0.28 eV off, or about 100% of their mean size). On those molecules ωB97M-V (7%) and CCSD(T) (5%) met our marks. The highest step of one atom's removal didn't predict the measured activation energies of eight whole etches of Si and SiO₂, and missed our mark. Three of those, all by halogens or their atoms, had a stage for which no path to a stable product was found, and the other five were off by 0.8 eV on average (about 80%). These checks, and any counts of repeated searches, are from calculations in our DFT code, another code. The quickest 26 of 28 steps that were searched afresh in both codes had the same sort of outcome, though in one a search found only a part of the path. Their r²SCAN+rVV10 barriers and other energies differed by a mean 0.018 eV (under 2%), and by at most 0.05 eV but for two reaction energies (0.13 and 0.28 eV), whose searches probably found different products. The other 2 weren't compared. RPBE has no dispersion term, so can put a state that dispersion binds, as it does a large adsorbed molecule, far too high. The methods' agreement is therefore also counted without it. A value “on a cluster” is a hybrid's on the slab, corrected to the named method on a cluster that is cut from it, and so isn't independent of that hybrid's."], "members": [{"member": "Cl₂", "note": "Its own record lists a doubt. It's to the lowest product found. The path's own is +1.93 eV in r²SCAN+rVV10.", "r²SCAN+rVV10": 1.64, "HSE06-D3(BJ)": 1.75, "rev-vdW-DF2": 1.59, "RPBE": 2.15}, {"member": "HCl", "note": "It's to the lowest product found, which is at another bond or site than the path. The path's own is +0.30 eV in r²SCAN+rVV10.", "r²SCAN+rVV10": -0.06, "HSE06-D3(BJ)": -0.01, "rev-vdW-DF2": -0.06, "RPBE": 0.26}, {"member": "HF", "note": "It's to the lowest product found, which is at another bond or site than the path. The path's own is -0.37 eV in r²SCAN+rVV10.", "r²SCAN+rVV10": -0.63, "HSE06-D3(BJ)": -0.48, "rev-vdW-DF2": -0.56, "RPBE": -0.35}, {"member": "H₂O", "note": "Its own record lists a doubt.", "r²SCAN+rVV10": -0.47, "CCSD(T) on a cluster": -0.33, "HSE06-D3(BJ)": -0.35, "rev-vdW-DF2": -0.46, "RPBE": -0.09, "ωB97M-V on a cluster": -0.39}], "agreement": {"margin": 0.03, "all methods but RPBE and CCSD(T) on a cluster and ωB97M-V on a cluster": {"on_each_member's_sign": {"agree": 3, "disagree": 0, "too_close_to_tell": 1}, "on_each_pair's_order": {"agree": 6, "disagree": 0}}, "all methods": {"on_each_member's_sign": {"agree": 3, "disagree": 1}, "on_each_pair's_order": {"agree": 6, "disagree": 0}}, "HSE06-D3(BJ) against r²SCAN+rVV10": {"on_each_member's_sign": {"agree": 3, "disagree": 0, "too_close_to_tell": 1}, "on_each_pair's_order": {"agree": 6, "disagree": 0}, "mean_difference": 0.108, "mean_absolute_difference_as_percent_of_the_mean_size": 15.4, "mean_absolute_difference_in_changes_between_members_as_percent_of_their_mean_size": 4.3}, "rev-vdW-DF2 against r²SCAN+rVV10": {"on_each_member's_sign": {"agree": 4, "disagree": 0}, "on_each_pair's_order": {"agree": 6, "disagree": 0}, "mean_difference": 0.0075, "mean_absolute_difference_as_percent_of_the_mean_size": 4.6, "mean_absolute_difference_in_changes_between_members_as_percent_of_their_mean_size": 5.1}, "RPBE against r²SCAN+rVV10": {"on_each_member's_sign": {"agree": 3, "disagree": 1}, "on_each_pair's_order": {"agree": 6, "disagree": 0}, "mean_difference": 0.372, "mean_absolute_difference_as_percent_of_the_mean_size": 53.2, "mean_absolute_difference_in_changes_between_members_as_percent_of_their_mean_size": 10.4}}}]}